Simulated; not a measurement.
{"formula": "GeSi2O6", "space_group": "C2/c", "property": "point defect", "of": {"defect": "Sb on Ge's site"}, "method": {"name": "HSE06 supercell at one k-point, with the atoms held where r²SCAN left them after a search in PBEsol, and corrected for its size", "program": "VASP 6.6.1, with our DFT code for the band gap and the permittivities, and pydefect 0.10.1 for the correction"}, "notes": ["Charges from +1 to −1 were calculated, in a supercell of 72 atoms whose images lie 10.5 Å apart. There, at one mean-value k-point, away from Γ, VASP relaxed nine defect structures with PBEsol, and then, with r²SCAN, the best at each charge that the defect held. A relaxation stops, often at its first step in the second functional, once it is predicted to gain under 4 meV more in the first or 8 meV in the second, and that gain is counted. One that runs out of steps may have up to 50 meV left. The size correction (after Kumagai and Oba) uses a static permittivity of 3.7 to 5.1 by axis.", "Only the nearest neighbours are listed, so longer bonds may be left out.", "The remaining notes are on the crystal's structure and ground state.", "The gap in r²SCAN is typically 20 to 30% too narrow, by our tests."], "caution": "Some of these results are doubtful; see the notes after them.", "structure": {"cell": {"a": 10.458, "b": 10.718, "c": 5.202, "beta": 120.38}, "sites": [["Ge", "4e", 0, 0.2088, 0.25], ["Si", "8f", 0.2117, 0.4201, 0.2928], ["O", "8f", 0.1145, 0.1161, 0.5543], ["O", "8f", 0.1092, 0.297, 0.1539], ["O", "8f", 0.1745, 0.4807, 0.5319]], "relaxed_in": "r²SCAN", "starting_structure": "a calculated one from the Alexandria database"}, "values": {"host_band_gap_eV": 6.63, "stable_charges": [1, 0, -1], "transition_levels": [{"charges": "+1/0", "above_valence_band_eV": 3.47, "below_conduction_band_eV": 3.16}, {"charges": "0/-1", "above_valence_band_eV": 4.19, "below_conduction_band_eV": 2.44}]}, "ground_state": {"method": "r²SCAN", "program": "our DFT code", "energy_above_hull_meV_per_atom": 42, "magnetic_order": "none"}, "notes_on_the_results": {"notes": ["VASP then ran HSE06 on three of the defect's structures and on the perfect cell, with the atoms held. Those are the states that were stable in r²SCAN or might become so, and the hybrid hasn't tested any other charge. The valence-band top is the perfect cell's highest level, moved by r²SCAN's step from its k-point to the true top, and the gap of 6.6 eV is HSE06's by our DFT code.", "As the Fermi level rises through the gap, the defect's charge goes from +1 to 0, then −1. (+1/0) lies 3.47 eV above the valence-band top and 3.16 eV below the conduction-band bottom. (0/−1) lies 4.19 eV above the valence-band top and 2.44 eV below the conduction-band bottom.", "Counting from the valence-band top, the study from r²SCAN's energies, in the same gap, has (+1/0) at 3.34 eV; (0/−1) at 4.14 eV.", "At a charge of +1, it has 4 O at 1.87 Å, where Ge had 4 O at 1.74 Å. At a charge of 0, with one unpaired electron and 82% of the atoms' spin on one Sb and two O, it has 4 O at 1.94 to 2.03 Å, where Ge had 4 O at 1.74 Å, and lies 0.3 Å off the site. At a charge of −1, it has 4 O at 2.02 to 2.16 Å, where Ge had 4 O at 1.74 Å, and lies 0.8 Å off the site, and 2 O atoms have moved 0.7 Å away from the defect's site.", "HSE06 often makes so wide a gap too narrow, by a few tenths of an eV or, in the widest, by over 2 eV, so levels may lie further from one edge or both than is given, and one just inside the true gap may be missed.", "The remaining notes are on the crystal's structure and ground state.", "The crystal's relaxation moved far from the starting structure."], "on_the_method": {"known_error": "Twenty donors' levels were 0.13 eV from measured ones on average, but the eight deeper than 0.1 eV were 0.3 off and the worst 1.2."}}, "run_times": {"this_property": ["Our DFT code, r²SCAN single point (18 atoms, 45 k-points): 8 s on 4 vCPUs (Intel Xeon 6975P-C).", "Our DFT code, HSE06 single point (18 atoms, 24 k-points): 36 s on 16 vCPUs (AMD EPYC).", "Our DFT code, r²SCAN single point with band energies (18 atoms, 90 k-points, bands at 4 k-points): 16 s on 4 vCPUs (AMD EPYC).", "Our DFT code, r²SCAN DFPT Γ-point phonons, permittivity and Born charges with their ground state (18 atoms, 45 k-points, further k-points of its own for the field's response): 29 s on 16 vCPUs (AMD EPYC).", "pydefect, finite-size charge corrections, 10 runs: 2 to 3 s each on 4 vCPUs (Intel Xeon), summing to 22 s.", "Its runs, timed or not, include those on the perfect crystal, and the semilocal search for the defect's structures."]}}